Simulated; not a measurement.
{"formula": "C16H16ClNO3", "space_group": "P2_1", "property": "electric field gradients and quadrupole couplings", "method": {"name": "r²SCAN+rVV10", "program": "dft", "known_error": "In our tests on 74 crystals, 83 quadrupole couplings of various elements lay typically 10% from the measured ones, and within 25% four times in five, though small ones can be far off."}, "notes": ["The gradients are for atoms at rest. Vzz is the tensor's principal value of largest size. A coupling is the size of eQVzz/h, for the isotope's tabulated quadrupole moment Q (Stone, IAEA, INDC(NDS)-0833, 2021). A site's number counts its element's sites in the structure's order.", "Our tests had no ²H, and no ¹⁴N in a molecule. Where water or a CH₃, NH₃ or NH₄ group turns, a measured coupling is an average, and can be far smaller.", "The remaining notes are on the crystal's structure and ground state.", "In a crystal of molecules, the gap in r²SCAN+rVV10 was typically 35 to 45% narrower than by G₀W₀ in our tests."], "caution": "Some of these results are doubtful; see the notes after them.", "structure": {"cell": {"a": 7.23, "b": 7.865, "c": 12.72, "beta": 104.88}, "sites": [["C", "2a", 0.0155, 0, 0.1282], ["C", "2a", 0.0444, 0.482, 0.9851], ["C", "2a", 0.0955, 0.5893, 0.8148], ["C", "2a", 0.1781, 0.4632, 0.2132], ["C", "2a", 0.1965, 0.9224, 0.1845], ["C", "2a", 0.2166, 0.5544, 0.0424], ["C", "2a", 0.2217, 0.1853, 0.5643], ["C", "2a", 0.2397, 0.2672, 0.6632], ["C", "2a", 0.266, 0.6634, 0.8723], ["C", "2a", 0.3208, 0.7948, 0.715], ["C", "2a", 0.3263, 0.6472, 0.9861], ["C", "2a", 0.3384, 0.1472, 0.9572], ["C", "2a", 0.3685, 0.1872, 0.512], ["C", "2a", 0.4113, 0.346, 0.7129], ["C", "2a", 0.435, 0.8438, 0.3354], ["C", "2a", 0.4611, 0.7681, 0.4379], ["H", "2a", 0.0422, 0.9081, 0.9737], ["H", "2a", 0.0453, 0.5989, 0.7272], ["H", "2a", 0.0344, 0.5183, 0.1973], ["H", "2a", 0.1195, 0.2711, 0.6995], ["H", "2a", 0.1668, 0.3271, 0.1953], ["H", "2a", 0.1789, 0.8534, 0.6956], ["H", "2a", 0.2525, 0.4837, 0.2982], ["H", "2a", 0.2253, 0.2221, 0.9044], ["H", "2a", 0.2781, 0.8645, 0.1324], ["H", "2a", 0.3161, 0.6803, 0.6658], ["H", "2a", 0.3179, 0.1461, 0.0393], ["H", "2a", 0.348, 0.1251, 0.4338], ["H", "2a", 0.3388, 0.0175, 0.9264], ["H", "2a", 0.343, 0.7707, 0.476], ["H", "2a", 0.424, 0.8851, 0.6988], ["H", "2a", 0.4261, 0.4096, 0.7901], ["O", "2a", 0.2894, 0.5466, 0.1513], ["O", "2a", 0.3847, 0.7559, 0.828], ["O", "2a", 0.4854, 0.7301, 0.0433], ["N", "2a", 0.2571, 0.9182, 0.2886], ["Cl", "2a", 0.0111, 0.0762, 0.5055]], "relaxed_in": "r²SCAN+rVV10", "starting_structure": "a measured one from the Crystallography Open Database"}, "values": {"sites": {"C1": {"Vzz_1e21_V_per_m2": 2.42, "asymmetry": 0.22}, "C2": {"Vzz_1e21_V_per_m2": 1.62, "asymmetry": 0.16}, "C3": {"Vzz_1e21_V_per_m2": 1.67, "asymmetry": 0.34}, "C4": {"Vzz_1e21_V_per_m2": 4.45, "asymmetry": 0.11}, "C5": {"Vzz_1e21_V_per_m2": 3.62, "asymmetry": 0.14}, "C6": {"Vzz_1e21_V_per_m2": -3.17, "asymmetry": 0.23}, "C7": {"Vzz_1e21_V_per_m2": -3.53, "asymmetry": 0.79}, "C8": {"Vzz_1e21_V_per_m2": 2.51, "asymmetry": 0.23}, "C9": {"Vzz_1e21_V_per_m2": -3.22, "asymmetry": 0.22}, "C10": {"Vzz_1e21_V_per_m2": 4.61, "asymmetry": 0.09}, "C11": {"Vzz_1e21_V_per_m2": 2.39, "asymmetry": 0.94}, "C12": {"Vzz_1e21_V_per_m2": 4.69, "asymmetry": 0.04}, "C13": {"Vzz_1e21_V_per_m2": 2.67, "asymmetry": 0.27}, "C14": {"Vzz_1e21_V_per_m2": 2.75, "asymmetry": 0.06}, "C15": {"Vzz_1e21_V_per_m2": -2.43, "asymmetry": 0.73}, "C16": {"Vzz_1e21_V_per_m2": 2.78, "asymmetry": 0.1}, "H1": {"Vzz_1e21_V_per_m2": 2.88, "asymmetry": 0.1, "isotope": "2H", "quadrupole_coupling_size_MHz": 0.199, "highest_NQR_line_MHz": 0.154}, "H2": {"Vzz_1e21_V_per_m2": 2.85, "asymmetry": 0.07, "isotope": "2H", "quadrupole_coupling_size_MHz": 0.197, "highest_NQR_line_MHz": 0.151}, "H3": {"Vzz_1e21_V_per_m2": 2.69, "asymmetry": 0.09, "isotope": "2H", "quadrupole_coupling_size_MHz": 0.186, "highest_NQR_line_MHz": 0.143}, "H4": {"Vzz_1e21_V_per_m2": 2.86, "asymmetry": 0.07, "isotope": "2H", "quadrupole_coupling_size_MHz": 0.197, "highest_NQR_line_MHz": 0.151}, "H5": {"Vzz_1e21_V_per_m2": 2.67, "asymmetry": 0.08, "isotope": "2H", "quadrupole_coupling_size_MHz": 0.185, "highest_NQR_line_MHz": 0.142}, "H6": {"Vzz_1e21_V_per_m2": 2.69, "asymmetry": 0.09, "isotope": "2H", "quadrupole_coupling_size_MHz": 0.186, "highest_NQR_line_MHz": 0.144}, "H7": {"Vzz_1e21_V_per_m2": 2.75, "asymmetry": 0.09, "isotope": "2H", "quadrupole_coupling_size_MHz": 0.19, "highest_NQR_line_MHz": 0.147}, "H8": {"Vzz_1e21_V_per_m2": 2.79, "asymmetry": 0.09, "isotope": "2H", "quadrupole_coupling_size_MHz": 0.193, "highest_NQR_line_MHz": 0.149}, "H9": {"Vzz_1e21_V_per_m2": 2.61, "asymmetry": 0.07, "isotope": "2H", "quadrupole_coupling_size_MHz": 0.18, "highest_NQR_line_MHz": 0.138}, "H10": {"Vzz_1e21_V_per_m2": 2.69, "asymmetry": 0.08, "isotope": "2H", "quadrupole_coupling_size_MHz": 0.186, "highest_NQR_line_MHz": 0.143}, "H11": {"Vzz_1e21_V_per_m2": 2.72, "asymmetry": 0.08, "isotope": "2H", "quadrupole_coupling_size_MHz": 0.188, "highest_NQR_line_MHz": 0.145}, "H12": {"Vzz_1e21_V_per_m2": 2.8, "asymmetry": 0.06, "isotope": "2H", "quadrupole_coupling_size_MHz": 0.193, "highest_NQR_line_MHz": 0.148}, "H13": {"Vzz_1e21_V_per_m2": 2.66, "asymmetry": 0.1, "isotope": "2H", "quadrupole_coupling_size_MHz": 0.184, "highest_NQR_line_MHz": 0.142}, "H14": {"Vzz_1e21_V_per_m2": 2.86, "asymmetry": 0.06, "isotope": "2H", "quadrupole_coupling_size_MHz": 0.198, "highest_NQR_line_MHz": 0.151}, "H15": {"Vzz_1e21_V_per_m2": 2.79, "asymmetry": 0.09, "isotope": "2H", "quadrupole_coupling_size_MHz": 0.193, "highest_NQR_line_MHz": 0.149}, "H16": {"Vzz_1e21_V_per_m2": 2.88, "asymmetry": 0.08, "isotope": "2H", "quadrupole_coupling_size_MHz": 0.199, "highest_NQR_line_MHz": 0.153}, "O1": {"Vzz_1e21_V_per_m2": 17.8, "asymmetry": 0.67, "isotope": "17O", "quadrupole_coupling_size_MHz": 11.0, "highest_NQR_line_MHz": 3.08}, "O2": {"Vzz_1e21_V_per_m2": 17.5, "asymmetry": 0.66, "isotope": "17O", "quadrupole_coupling_size_MHz": 10.9, "highest_NQR_line_MHz": 3.04}, "O3": {"Vzz_1e21_V_per_m2": -20.2, "asymmetry": 0.84, "isotope": "17O", "quadrupole_coupling_size_MHz": 12.5, "highest_NQR_line_MHz": 3.4}, "N": {"Vzz_1e21_V_per_m2": -9.16, "asymmetry": 0.18, "isotope": "14N", "quadrupole_coupling_size_MHz": 4.53, "highest_NQR_line_MHz": 3.6}, "Cl": {"Vzz_1e21_V_per_m2": 34.4, "asymmetry": 0.13, "Vzz_axis": "towards a neighbouring C", "isotope": "35Cl", "quadrupole_coupling_size_MHz": 68.0, "highest_NQR_line_MHz": 34.1}}}, "ground_state": {"method": "r²SCAN+rVV10", "program": "dft", "energy_above_hull_meV_per_atom": 280, "magnetic_order": "none"}, "notes_on_the_results": {"notes": ["Among the atoms of Cl, Vzz lies along 2 different directions.", "By Löwdin's projections, Cl's p orbital along the axis of Vzz holds 1.28 electrons, and the two across it 1.94 each on average. These counts move charge from anions to cations, so they compare only between sites with like neighbours, and to about 0.03 electron. In our tests such counts followed large changes of a gradient, but not always those of about 10%.", "Where the asymmetry is near 1, Vzz's sign and axis say little.", "The remaining notes are on the crystal's structure and ground state.", "Its volume ends 5% smaller than in the measured structure from which it began. The calculation leaves out thermal and zero-point expansion."]}, "run_times": {"this_property": ["r²SCAN+rVV10 single point with electric field gradients (74 atoms, 60 k-points): 45 s on 16 vCPUs (Intel Xeon).", "r²SCAN+rVV10 single point (74 atoms, 60 k-points): 58 s on 16 vCPUs (Intel Xeon).", "Together these used 27 vCPU-minutes."]}}